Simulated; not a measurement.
{"formula": "CaZn2Al3", "space_group": "P6/mmm", "property": "optical response and colour of a metal", "method": {"name": "r²SCAN", "program": "dft", "known_error": "In our tests on 21 metals, its reflectance near 633 nm missed the measured one by 4 percentage points in the median, but by 19 to 28 in copper, TiN and AuAl₂, and in an earlier test by 38 in VN."}, "notes": ["The spectrum is that of independent particles, without local fields or spin–orbit coupling. The free electrons' damping isn't calculated, but taken as 0.1 eV. The transitions between bands are smeared by 0.1 eV, and their lifetimes, which would smooth peaks and dips, are left out.", "A reflectance is a flat surface's at normal incidence, and the colour is that of its mirror reflection in daylight. They and ε are means over polarisations. The film is free-standing and has that mean ε, and the sunlight is AM1.5G. The sphere is far smaller than the wavelength, and a value for a range is a mean over photon energy. The dip is the lowest clear local minimum from 390 to 750 nm, and its place is only rough.", "The lowest plasmon is taken as the first energy at which ε₁ rises through zero with an ε₂ under 2, or under 5 if that zero is sharp. The strongest peak of energy loss can lie far higher. Over 8 eV ε₁ often grazes zero, so the plasmon can be many eV wide, and another zero could have counted. Its energy hasn't been tested against measurement."], "structure": {"cell": {"a": 5.554, "c": 4.178}, "sites": [["Ca", "1a", 0, 0, 0], ["Zn", "2c", "1/3", "2/3", 0], ["Al", "3g", 0.5, 0, 0.5]], "relaxed_in": "r²SCAN", "starting_structure": "a calculated one from the Alexandria database"}, "values": {"unscreened_plasma_energy_of_free_electrons_eV": 6.58, "polarisation_of_plasmon_and_onset": "none, as they are those of the mean ε", "lowest_plasmon_eV": 13.27, "interband_onset_eV": null, "reflectance_percent": {"450 nm": 70, "550 nm": 65, "633 nm": 69, "650 nm": 68}, "permittivity_at_633_nm": {"ε1": -10, "ε2": 29}, "dip_in_reflectance": {"wavelength_nm": 510, "reflectance_percent": 64}, "interband_ε2": {"0.5 eV": 69, "0.75 eV": 57, "1 eV": 36, "1.25 eV": 25, "1.5 eV": 28, "2 eV": 28, "3 eV": 14, "5 eV": 3.6}, "plasmonic_quality_−ε1/ε2_at_633_nm": 0.35, "colour_CIELAB": {"L*": 85, "a*": 4, "b*": -2, "C*": 5}, "sunlight_absorbed_by_an_opaque_piece_percent": 28, "daylight_through_a_10_nm_film_percent": 16, "width_of_hyperbolic_range_eV": 0.0, "absorption_of_a_small_sphere_in_water_um2_per_um3": {"400 to 700 nm": 11, "700 to 1350 nm": 3.9}, "mean_interband_ε2_from_800_to_2500_nm": 40}, "ground_state": {"method": "r²SCAN", "program": "dft", "energy_above_hull_meV_per_atom": 63, "magnetic_order": "none"}, "notes_on_the_results": {"notes": ["The free electrons' plasma energy is 6.58 eV (6.5 across c and 6.6 along c). With the transitions between bands, the lowest plasmon lies at 13.27 eV, where the mean ε₁ rises through zero and ε₂, with the free electrons' part, is 0.29.", "The mean ε₂ of the transitions between bands is already over 1 at 0.3 eV, the lowest energy that is looked at, so no onset is given. A clear window, in which it stays under 1 just above the plasmon, is looked for only where the plasmon lies under 5 eV.", "At 633 nm, by axis, ε is −17 + 22i across c and 3.1 + 43i along c. Depending on the polarisation, it reflects 72% across c and 64% along c, a contrast of 8 points.", "The absorption of a small sphere of it in water has no strong, clear peak between 0.5 and 5 eV, but rises to 85 μm² per μm³ by 5 eV. The sphere's plasmon needs ε₁ near −3.5 and a small ε₂.", "From 1.75 eV to 1.98 eV, ε₁ is negative for one polarisation and positive for another. But to count as hyperbolic it has to be larger in size than ε₂ in both, and no such range is 0.05 eV wide. Within that stretch it comes nearest at 1.84 eV, where ε is −18 + 27i across c and 8.4 + 29i along c."]}, "run_times": {"this_property": ["r²SCAN single point with independent-particle optics (6 atoms, 704 k-points, 63 bands, k·p interpolation between the k-points): 24 s on 4 vCPUs (AMD EPYC)."]}}